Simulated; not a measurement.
{"formula": "CaSeO4", "space_group": "I4_1/a", "property": "point defect", "of": {"defect": "Li on Ca's site"}, "method": {"name": "DD-RSH-CAM supercell at one k-point, with the atoms held where r²SCAN left them after a search in PBEsol, and corrected for its size", "program": "VASP 6.6.1, with our DFT code for the band gap and the permittivities, and pydefect 0.10.1 for the correction", "known_error": "Four deep acceptors' levels were 0.4 to 1.2 eV deeper than measured."}, "notes": ["Charges from +1 to −1 were calculated, in a supercell of 60 atoms whose images lie 9.9 Å apart. There, at one mean-value k-point, away from Γ, VASP relaxed 13 defect structures with PBEsol, and then, with r²SCAN, the best at each charge that the defect held. A relaxation stops, often at its first step in the second functional, once it is predicted to gain under 4 meV more in the first or 8 meV in the second, and that gain is counted. One that runs out of steps may have up to 50 meV left. The size correction (after Kumagai and Oba) uses a static permittivity of 8.7 to 10.1 by axis.", "VASP then ran DD-RSH-CAM on four of the defect's structures and on the perfect cell, with the atoms held. Those are the states that were stable in r²SCAN or might become so, and the hybrid hasn't tested any other charge. The valence-band top is the perfect cell's highest level, moved by r²SCAN's step from its k-point to the true top, and the gap of 8.1 eV is DD-RSH-CAM's by our DFT code. DD-RSH-CAM's share of exact exchange falls from 100% at short range to 32% at long range, which is the inverse of the crystal's electronic permittivity, and is half way between at 0.3 Å.", "This Li has no valence electron left to give once the defect's charge is −1, so at +1 the further holes are on the host's atoms. Only the nearest neighbours are listed, so longer bonds may be left out.", "In our tests on nine oxides of Zn, Cd or main-group metals, DD-RSH-CAM's gap was always wider than the measured one, by 0.7 eV on average. So this gap may be too wide, and levels may lie nearer one edge or both than is given.", "The remaining notes are on the crystal's structure and ground state.", "The gap in r²SCAN is typically 20 to 30% too narrow, by our tests."], "caution": "Some of these results are doubtful; see the notes after them.", "structure": {"origin_choice": 2, "cell": {"a": 5.055, "c": 11.631}, "sites": [["Ca", "4a", 0, 0.25, 0.125], ["Se", "4b", 0, 0.25, 0.625], ["O", "16f", 0.1319, 0.009, 0.7014]], "relaxed_in": "r²SCAN", "starting_structure": "a calculated one from the Materials Project"}, "values": {"host_band_gap_eV": 8.12, "stable_charges": [1, -1], "further_charges_may_be_stable": true, "transition_levels": [{"charges": "+1/-1", "above_valence_band_eV": 2.41, "below_conduction_band_eV": 5.72}]}, "ground_state": {"method": "r²SCAN", "program": "our DFT code", "energy_above_hull_meV_per_atom": 0, "magnetic_order": "none"}, "notes_on_the_results": {"notes": ["As the Fermi level rises through the gap, the defect's charge goes from +1 to −1. (+1/−1) lies 2.41 eV above the valence-band top and 5.72 eV below the conduction-band bottom. It takes more than one electron at once, but there the charge 0 lies 0.03 eV higher, so near that a negative U isn't shown.", "Counting from the valence-band top, the study from r²SCAN's energies, in HSE06's gap of 5.8 eV, has (+1/0) unsettled at 0.76 eV; (0/−1) at 1.49 eV. That puts (0/−1) 4.28 eV below HSE06's conduction-band bottom. That study's energy at a charge of 0 isn't plain r²SCAN's, whose self-interaction tends to spread a carrier. The trapped hole's energy is taken from its orbital, as calculated in the same structure without that carrier.", "At a charge of −1, it has 5 O at 2.14 to 2.59 Å, where Ca had 8 O at 2.44 to 2.50 Å (of which 3 O are now 2.69 to 2.96 Å away), and lies 0.4 Å off the site. At a charge of +1, it has 5 O at 1.99 to 2.51 Å, where Ca had 8 O at 2.44 to 2.50 Å (of which 3 O are now 2.79 to 2.94 Å away), and lies 0.6 Å off the site, and one O atom has moved 1.1 Å off its site, and two O have formed a bond of 1.44 Å.", "At a charge of 0, DD-RSH-CAM leaves a force of 1.5 eV/Å, net of any in the perfect cell, on an atom of a localised state that misses being stable by 0.03 eV, so that state might gain up to some tenths of an eV by relaxing. With self-interaction taken out, the study in r²SCAN traps a hole 1.49 eV from the valence-band top, at a charge of 0. Methods can differ by half an eV or more on such a carrier, even on one structure.", "Another form of this crystal is 1 meV per atom lower, so this one may be unstable to a distortion that this supercell can't hold."]}, "run_times": {"this_property": ["Our DFT code, r²SCAN DFPT permittivity and Born charges with their ground state (12 atoms, 75 k-points, further k-points of its own for the field's response): 11 s on 16 vCPUs (AMD EPYC).", "Our DFT code, RPA@r²SCAN dielectric matrix at one q-point with its ground state (12 atoms, 9 k-points, 1,334 empty bands, 150 eV screening cutoff): 17 s on 16 vCPUs (AMD EPYC).", "Our DFT code, DD-RSH-CAM single point (12 atoms, 32 k-points): 17 s on 16 vCPUs (AMD EPYC).", "Our DFT code, DD-RSH-CAM's screened stand-in single point with band energies (12 atoms, 32 k-points, bands at 1 k-point): 24 s on 16 vCPUs (AMD EPYC).", "Our DFT code, r²SCAN single point (12 atoms, 75 k-points): 6 s on 4 vCPUs (AMD EPYC).", "Our DFT code, HSE06 single point with band energies (12 atoms, 32 k-points, bands at 1 k-point): 21 s on 16 vCPUs (AMD EPYC).", "Our DFT code, r²SCAN single point with band energies (12 atoms, 128 k-points, bands at 4 k-points): 9 s on 4 vCPUs (AMD EPYC).", "Our DFT code, r²SCAN DFPT Γ-point phonons, permittivity and Born charges with their ground state (12 atoms, 75 k-points, further k-points of its own for the field's response): 24 s on 16 vCPUs (Intel Xeon).", "pydefect, finite-size charge corrections, 24 runs: 2 to 4 s each on 4 vCPUs, summing to 55 s.", "Its runs, timed or not, include those on the perfect crystal, and the semilocal search for the defect's structures."]}}